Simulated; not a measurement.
{"formula": "K3NaFeCl6", "space_group": "C2/c", "property": "refractive index and optical absorption", "method": {"name": "r²SCAN+U+rVV10 by independent particles, moved to HSE06's gap, without excitons, local fields, phonons or spin–orbit coupling", "program": "dft", "known_error": "We have no test on magnets, and in our tests on 54 other crystals with direct gaps over 1.2 eV, it missed the refractive index measured below the gap by 3% on average."}, "notes": ["In a magnet one shift for all transitions is crude, and those within an ion's own shell, which colour many such crystals, are missing.", "The onsets share the error of HSE06's gap. In our tests on 44 magnetic insulators of 3d metals, HSE06 missed the measured gap, mostly an edge of absorption, by 0.7 eV on average, and was usually too wide.", "Coordinates of k are in the reciprocal axes of the conventional cell.", "The remaining notes are on the crystal's structure and ground state.", "The crystal's structure is within 0.1 Å of space group R-3c.", "In our tests on five chlorides and bromides, the gap in r²SCAN with a U was up to 1.5 eV too narrow.", "r²SCAN+U+rVV10 can choose the wrong magnetic order, or give one to a crystal that really has none.", "With a U, an order of the d orbitals can distort a crystal far more than it really does."], "caution": "The crystal's structure or ground state is in some doubt; see the notes after the results.", "structure": {"cell": {"a": 11.337, "b": 11.904, "c": 8.281, "beta": 93.09}, "sites": [["K", "4e", 0, 0.1283, 0.25], ["K", "8f", 0.1914, 0.4383, 0.3727], ["Na", "4e", 0, 0.7489, 0.25], ["Fe", "4c", 0.25, 0.25, 0], ["Cl", "8f", 0.0661, 0.3555, 0.0464], ["Cl", "8f", 0.1263, 0.083, 0.9188], ["Cl", "8f", 0.2314, 0.314, 0.7084]], "relaxed_in": "r²SCAN+U+rVV10 (U = 2.5 eV on Fe)", "starting_structure": "a measured one from the Crystallography Open Database"}, "values": {"refractive_index_at_long_wavelengths": 1.66, "electronic_permittivity": 2.74, "refractive_index_at_589_nm": 1.68, "refractive_index_at_589_nm_by_polarisation": {"at 19° from b": 1.67, "at 21° from c": 1.67, "nearly perpendicular to the bc plane": 1.68}, "birefringence_at_long_wavelengths": 0.01, "birefringence_at_589_nm": 0.011, "abbe_number": 43, "onset_of_direct_absorption_at_1_per_μm_eV": 5.25, "onset_above_band_gap_eV": 1.33, "onset_of_direct_absorption_at_10_per_μm_eV": 5.53, "direct_absorption_at_589_nm_per_μm": 0, "efficiency_of_an_ideal_solar_cell_0.5_μm_thick_by_direct_absorption_percent": 0.0}, "measured": ["Measured on NaK3FeCl6 (rinneite): refractive index 1.589 (at 589 nm, single listed index).", "Measured on K3NaFeCl6 (phase not stated): refractive index 1.589.", "Measured on K3NaFeCl6 (rinneite, R-3c): size of the birefringence 0.001 (single crystal, at 589 nm)."], "ground_state": {"method": "r²SCAN+U+rVV10", "program": "dft", "energy_above_hull_meV_per_atom": 0, "magnetic_order": "antiferromagnetic", "kind_of_order_is_decided_in_this_method": false}, "notes_on_the_results": {"notes": ["Every transition is moved up by 0.66 eV, which makes the least direct gap 3.93 eV, as in HSE06. That is also its band gap, to within 0.02 eV.", "The transition across r²SCAN+U+rVV10's least direct gap, at the zone-boundary point k = (0, 1, 0), is forbidden or nearly so: its Kane energy 2|p|²/m is under 0.01 eV. No transition at that point up to 3.0 eV higher has a mean Kane energy of 1 eV.", "Direct absorption that is under 1 per μm, but can still matter in a thick piece, begins at the least direct gap of 3.93 eV.", "The polarisations' onsets lie close together: their spread, from where one reaches 1 per μm to where all do, is 0.06 eV.", "Up to 11 eV, the mean ε₂, smoothed, has peaks of 0.73 at 6.0 eV, 3.4 at 9.0 eV and 4.1 at 10.2 eV.", "The remaining notes are on the crystal's structure and ground state.", "The crystal's relaxation began in space group R-3c with 22 atoms in the primitive cell, and didn't keep that symmetry.", "The magnetic order is undecided, since the lowest states are too close to rank with confidence.", "The gap depends on the order: in r²SCAN+U+rVV10 and on the same k-points, another state, with a net moment of 4.0 μB per formula unit, has a gap that is 0.09 eV narrower."]}, "run_times": {"this_property": ["HSE06 single point with band energies (22 atoms, 12 k-points, bands at 3 k-points, spin-polarised): 1.9 min on 16 vCPUs (AMD EPYC).", "r²SCAN+U+rVV10 single point with independent-particle optics, 2 runs (22 atoms, 96 k-points, spin-polarised): 2.5 min (1 k-point for the optics, 55 empty bands) and 57 min (111 empty bands) on 16 vCPUs (AMD EPYC).", "Together these used 16 vCPU-hours."]}}